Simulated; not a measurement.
{"material": "amorphous Ge₃₅Te₄₄Se₂₁", "nominal_atomic_percent": {"Ge": 35.0, "Se": 21.0, "Te": 44.0}, "how_its_cells_were_made": "A learned potential (a NEP) cooled 6 melts of about 100 atoms (starting temperature 1200 K) at 0.7 K/ps, under 0.3 GPa, and another, PET-MAD, annealed them. VASP, in r²SCAN+rVV10 without spin, then relaxed each glass's atoms and volume at 0 K. The melts were cooled under a load, which was chosen to bring six trial glasses near their measured densities. So fast a quench leaves more disorder than a real glass has, and the composition may really crystallise or unmix.", "cell": "Number 6 of 6. One cell's values scatter about the glass's.", "atoms_in_the_cell": {"Ge": 35, "Se": 21, "Te": 44}, "structure": {"method": "A learned potential's quench, last relaxed in r²SCAN+rVV10 by our DFT code.", "cubic_cell_side_angstrom": 14.734, "positions_angstrom": {"Ge": [[5.28, 10.27, 5.01], [9.13, 11.7, 5.27], [11.78, 3.44, 10.77], [8.8, 7.76, 0.08], [1.81, 4.43, 6.83], [9.25, 11.4, 0.94], [8.76, 0.47, 2.13], [13.1, 6.01, 4.67], [1.37, 4.79, 2.32], [4.15, 3.67, 10.25], [12.36, 13.02, 14.66], [9.69, 11.13, 8.69], [0.94, 12.15, 3.92], [6.06, 9.52, 1.44], [10.31, 0.46, 5.84], [6.03, 4.27, 7.4], [10.5, 4.71, 13.81], [2.02, 5.12, 13.2], [1.94, 14.73, 10.06], [7.41, 2.42, 4.79], [6.69, 9.67, 7.8], [10.66, 0.31, 9.33], [7.49, 14.73, 12.89], [1.48, 8.57, 12.78], [0.45, 11.45, 0.32], [12.3, 13.26, 2.49], [9.86, 4.35, 7.48], [13.9, 2.94, 12.1], [13.26, 12.58, 8.93], [5.13, 13.83, 11.08], [4.01, 2.16, 12.78], [4.64, 4.61, 3.7], [6.74, 3.26, 0.77], [3.12, 12.93, 6.74], [3.14, 2.32, 6.05]], "Se": [[7.87, 8.17, 2.21], [13.11, 10.86, 13.98], [9.5, 9.84, 13.9], [7.49, 11.92, 8.19], [10.56, 6.34, 0.77], [9.91, 3.05, 5.45], [4.05, 5.45, 12.04], [11.02, 10.99, 6.75], [10.14, 1.71, 11.17], [13.76, 13.52, 4.36], [11.99, 3.76, 8.4], [6.56, 0.9, 10.73], [10.76, 6.48, 4.42], [1.65, 11.18, 5.99], [3.17, 14.56, 12.33], [4.43, 9.48, 7.11], [9.99, 13.26, 14.4], [6.42, 12.49, 12.47], [8.85, 0.22, 7.87], [8.17, 14.69, 4.52], [8.42, 3.03, 2.45]], "Te": [[5.45, 9.02, 13.7], [2.83, 13.4, 2.61], [3.63, 12.36, 9.32], [0.18, 10.1, 2.54], [13.39, 0.13, 12.89], [13.58, 8.11, 8.66], [7.93, 4.13, 9.18], [13.71, 7.92, 12.35], [10.93, 12.62, 10.48], [0.09, 2.58, 3.15], [2.76, 8.07, 10.51], [4.04, 9.18, 3.01], [1.57, 0.25, 6.5], [4.15, 2.07, 3.6], [0.95, 9.79, 9.29], [1.56, 2.89, 9.96], [6.84, 12.01, 1.71], [5.23, 5.33, 1.26], [2.4, 10.9, 13.45], [11.35, 0.92, 2.63], [5.52, 1.01, 0.12], [10.74, 5.76, 11.46], [0.14, 5.44, 11.3], [0.85, 14.04, 0.75], [6.73, 5.37, 5.13], [10.19, 6.91, 6.84], [5.23, 12.91, 5.19], [4.03, 5.66, 8.22], [9.7, 8.8, 9.91], [6.97, 6.71, 13.29], [13.82, 3.55, 5.49], [8.13, 3.6, 13.32], [6.99, 8.24, 9.9], [13.96, 6.42, 2.31], [1.82, 2.79, 14.29], [10.82, 10.98, 3.02], [12.55, 3.29, 14.42], [2.53, 5.91, 4.6], [7.73, 9.22, 5.4], [1.99, 7.08, 0.13], [0.01, 13.04, 11.22], [12.99, 0.48, 8.26], [5.26, 1.76, 7.46], [14.3, 7.97, 5.92]]}}, "density": {"method": "The volume that VASP's r²SCAN+rVV10 gave after the learned potential's quench.", "known_error": "It was about 4% under the measured density in 32 chalcogenide glasses and films.", "g_per_cm3": 5.1}, "thermal_conductivity": {"method": "Calculated by the harmonic theory of Allen and Feldman, in r²SCAN+rVV10 without spin, by our plane-wave PAW DFT code. That relaxed the cell's atoms again at its volume, to 0.003 eV/Å, and found its force constants by perturbation theory, at 300 eV and Γ. They were interpolated to 4×4×4 wavevectors. The long-ranged forces of the Born charges are left out in this cell, where the filled and empty levels at that k-point, which may be a defect's, lie within 0.5 eV, and the levels there are smeared by 0.05 eV. A mode's diffusivity sums its couplings to the others by the heat flux, and we gave that sum's delta function a Gaussian's standard deviation of 0.33 meV, which is four spacings of the lower half of the modes. The modes have Bose–Einstein statistics, and the structure is frozen at every temperature. Anharmonicity, the long free paths of sound waves, any electrons' heat and a film's interfaces are left out.", "known_error": "It usually reads low, and it failed its check on changes. For about 35 chalcogenide glasses and films at room temperature, it gave a median of about 0.75 of the measured value, and 0.6 to 1.15 for eight in ten. Most bulk selenides read about 0.7, as did Ge₂Sb₂Te₅, the best-measured film, while one laboratory's films and two Te-rich glasses mostly read high. It followed the changes among bulk Ge–Ga–Se glasses, but among like tellurides it did worse than assuming none. Other temperatures are unchecked, and many such glasses soften or crystallise below 600 K.", "at_300_k_w_per_m_k": 0.133, "along_x_y_and_z_at_300_k_w_per_m_k": [0.13, 0.129, 0.139], "by_temperature_w_per_m_k": {"100 K": 0.124, "150 K": 0.129, "200 K": 0.131, "250 K": 0.132, "300 K": 0.133, "400 K": 0.133, "500 K": 0.134, "600 K": 0.134}}, "run_times": ["r²SCAN+rVV10 relaxation, perturbation theory and Allen–Feldman sums in our DFT code (100 atoms): 1,144 s on 16 vCPUs (AMD EPYC)."]}